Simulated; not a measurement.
{"formula": "In2CrS4", "space_group": "Imma", "property": "magnetic moments under pressure", "method": {"name": "r²SCAN, from cells of slightly less and more volume with the shape and atoms relaxed, at 0 K", "program": "dft", "known_error": "In our tests of r²SCAN on three strongly magnetic metals, the net moment's fall with pressure was within 12% of the measured one in two of them, but three times too small in YFe₂, and in 29 crystals whose d ln m/d ln V was 1 or more, another meta-GGA found no magnetic order in half, and typically differed by a factor of two in the rest."}, "notes": ["The remaining notes are on the crystal's structure and ground state.", "r²SCAN can give a metal moments that are too large, or that the real one lacks, and can choose the wrong order."], "caution": "The crystal's structure or ground state is in some doubt; see the notes after the results.", "structure": {"cell": {"a": 7.289, "b": 7.524, "c": 11.145}, "sites": [["In", "4a", 0, 0, 0], ["In", "4e", 0, 0.25, 0.6387], ["Cr", "4c", 0.25, 0.25, 0.25], ["S", "8h", 0, 0.0293, 0.2369], ["S", "8i", 0.2463, 0.25, 0.0127]], "relaxed_in": "r²SCAN", "starting_structure": "a calculated one from the Materials Project"}, "values": {"log_moment_slope_with_log_volume": 0.24, "hydrostatic_bulk_modulus_GPa": 73.6}, "ground_state": {"method": "r²SCAN", "program": "dft", "energy_above_hull_meV_per_atom": 45, "magnetic_order": "antiferromagnetic", "kind_of_order_is_decided_in_this_method": false}, "notes_on_the_results": {"notes": ["With 2% less and more volume (steps of 0.02 in ln V), and the shape and atoms relaxed, in the same magnetic order, the pressure changes by +1.54 and −1.41 GPa, which is a bulk modulus of 73.6 GPa. Each 1% of volume changes a by 0.36%, b by 0.26% and c by 0.38%.", "The integral of the spin density's size, which is 0.59 μB per atom, changes by −0.49% when squeezed and by +0.48% when stretched, so d ln m/d ln V is 0.24.", "The remaining notes are on the crystal's structure and ground state.", "Learned potentials relaxed some other structures of this formula and put them higher, and DFT didn't calculate them, so one may still be lower.", "The magnetic order is undecided, since the lowest states are too close to rank with confidence.", "The ground state's bands, in r²SCAN, touch or overlap only slightly, and that functional can close a real gap."]}, "run_times": {"this_property": ["r²SCAN relaxation in a fixed cell, 8 runs (14 atoms, 300 k-points, spin-polarised): from 24 s (1 step) to 69 s (4 steps) on 16 vCPUs (AMD EPYC), summing to 5.9 min."]}}